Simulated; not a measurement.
{"formula": "Gd6IrO12", "space_group": "R-3", "property": "lattice thermal conductivity", "of": {"temperature_K": 600}, "method": {"name": "the phonons' Boltzmann equation with three-phonon, four-phonon and isotope scattering but none by spins, and wave-like tunnelling between branches, on forces from r²SCAN", "program": "The DFT code, phono3py 4.13 and FourPhonon 1.3, with our own scripts for the force constants", "known_error": "In our test of r²SCAN near 300 K on 7 crystals with such strongly damped phonons, it was typically a factor of 1.4 from the measured value, and mostly too low. None of those was a metal or a magnet, or held hydrogen."}, "notes": ["The crystal is taken as perfectly ordered, and any mixing of its elements on one kind of site, as in a solid solution, would usually lower the conductivity, and greatly if their masses differ widely.", "The conductivity is a mean over directions, for the perfect lattice as it is at 0 K, whether or not that survives to this temperature.", "The force constants were fitted to the forces in 38 randomly displaced supercells, with Born charges found by perturbation theory with PBEsol+U, on the crystal as relaxed in that, with a U of 2.5 eV on Ir.", "The forces are those of the antiferromagnetic state that was calculated, at 0 K. Heat that the spins carry is left out, and so is their scattering of phonons. That scattering would lower the lattice's part, above all where the spins are disordered. In our test at 300 K, MnF₂, MnO and MnTe, and NiO and Fe₂O₃ with a U, came out at 0.7 to 1.4 times their measured conductivities, but Cr₂O₃ at 3.4 times.", "The strongest bonds set the cubic forces' share, which says little of a loosely held atom.", "The carriers' medians are weighted by the heat that each mode carries, and that of the free path needn't be the product of the other two. These medians follow whichever modes still carry the heat, so more scattering can raise them.", "Branches are counted from the lowest at each wavevector.", "The phonons' mesh has 375 wavevectors, and a listed mode's share of the heat is that of all its equivalent wavevectors together. The modes nearest Γ also stand for the longer waves that the mesh misses, so their shares, and those of the lowest frequencies, depend on the mesh.", "Tunnelling between branches is in the conductivity, and is left out of the shares of the heat and of the medians.", "The grains' walls are taken to scatter every phonon. The values by axis within one grain have the bulk crystal's tunnelling.", "The heat capacity and the diffusivity too are the vibrations' alone.", "Wavevectors q are in the reciprocal axes of the conventional cell.", "The values leave out spin–orbit coupling.", "The remaining notes are on the crystal's structure and ground state.", "With spin–orbit coupling a gap in r²SCAN is usually too narrow, so it needn't be nearer the real one than the gap without.", "The magnetic orders were compared without spin–orbit coupling, which is strong on Ir, and can change which is lowest.", "r²SCAN can choose the wrong magnetic order, or give one to a crystal that really has none."], "caution": "Some of these results are doubtful; see the notes after them.", "values": {"conductivity_W_per_m_K": 2.5, "conductivity_by_axis_W_per_m_K": {"a": 2.4, "b": 2.4, "c": 2.9}, "isotopically_pure_conductivity_W_per_m_K": 2.5, "conductivity_in_100_nm_grains_W_per_m_K": 2.0, "conductivity_by_axis_within_one_100_nm_grain_W_per_m_K": {"a": 1.9, "b": 1.9, "c": 2.2}, "frequency_below_which_heat_is_carried_in_100_nm_grains_cm-1": {"50%": 56, "90%": 207}, "percent_of_heat_by_the_lowest_three_branches_in_100_nm_grains": 70, "lattice_thermal_diffusivity_mm2_per_s": 0.91, "isochoric_heat_capacity_MJ_per_m3_K": 2.78, "heat_carriers": {"median_free_path_nm": 24, "median_speed_km_per_s": 2.7, "median_lifetime_ps": 7.4, "percent_of_heat_capacity_that_carries_half_the_heat": 0.5}, "frequency_below_which_heat_is_carried_cm-1": {"50%": 52, "90%": 141}, "percent_of_heat_by_frequency_cm-1": {"0 to 50": 49, "50 to 100": 34, "100 to 150": 8, "150 to 200": 2, "200 to 250": 0, "250 to 300": 0, "300 to 350": 1, "350 to 400": 1, "over 400": 5}, "percent_of_heat_by_branch": {"1": 25, "2": 30, "3": 22, "4": 3, "5": 1, "6": 1, "7 to 57": 18}, "modes_that_carry_the_most_heat": [{"branch": 2, "at": "q = (1/5, 0, 0)", "equivalent_wavevectors": 6, "frequency_cm-1": 22, "speed_km_per_s": 2.8, "lifetime_ps": 38, "percent_of_heat": 6.8}, {"branch": 3, "at": "q = (1/5, 0, 0)", "equivalent_wavevectors": 6, "frequency_cm-1": 41, "speed_km_per_s": 5.1, "lifetime_ps": 9.3, "percent_of_heat": 5.5}, {"branch": 3, "at": "q = (0, 1/5, 1/5)", "equivalent_wavevectors": 6, "frequency_cm-1": 56, "speed_km_per_s": 5.1, "lifetime_ps": 9.4, "percent_of_heat": 4.7}, {"branch": 1, "at": "q = (1/5, 0, 1/5)", "equivalent_wavevectors": 6, "frequency_cm-1": 30, "speed_km_per_s": 2.7, "lifetime_ps": 24, "percent_of_heat": 3.4}, {"branch": 1, "at": "q = (1/5, 0, 0)", "equivalent_wavevectors": 6, "frequency_cm-1": 21, "speed_km_per_s": 2.7, "lifetime_ps": 20, "percent_of_heat": 3.3}, {"branch": 3, "at": "q = (0, 0, 1/5)", "equivalent_wavevectors": 2, "frequency_cm-1": 38, "speed_km_per_s": 5.3, "lifetime_ps": 16, "percent_of_heat": 3.3}, {"branch": 3, "at": "q = (1/5, 0, 1/5)", "equivalent_wavevectors": 6, "frequency_cm-1": 55, "speed_km_per_s": 4.8, "lifetime_ps": 7.0, "percent_of_heat": 3.2}, {"branch": 2, "at": "q = (0, 0, 1/5)", "equivalent_wavevectors": 2, "frequency_cm-1": 20, "speed_km_per_s": 2.9, "lifetime_ps": 48, "percent_of_heat": 2.9}], "heat_capacity_weighted_anharmonic_linewidth_percent_of_frequency": 4.7, "cubic_forces_at_classical_thermal_displacements_percent_of_harmonic": 20, "four_phonon_percent_of_heat_carrying_phonons_scattering": 11, "tunnelling_percent_of_conductivity": 22}, "structure": {"cell": {"a": 9.893, "c": 9.455}, "sites": [["Gd", "18f", 0.0447, 0.2558, 0.6452], ["Ir", "3a", 0, 0, 0], ["O", "18f", 0.0345, 0.2247, 0.4019], ["O", "18f", 0.0418, 0.1839, 0.8904]], "relaxed_in": "r²SCAN", "starting_structure": "a guess, made by putting other elements into another crystal's structure, and relaxing or resizing it with learned potentials"}, "ground_state": {"method": "r²SCAN", "program": "dft", "energy_above_hull_meV_per_atom": 0, "magnetic_order": "antiferromagnetic"}, "notes_on_the_results": {"notes": ["The conductivity would be 10% higher without four-phonon scattering, and unchanged in the relaxation-time approximation.", "Our own correction for the longest sound waves, which phono3py's mesh samples poorly, gives 13% of the conductivity.", "Tunnelling isn't calculated again for the mean values without four-phonon scattering, with one isotope of each element and in grains, but is held at 0.56 W/(m K).", "By the fitted force constants, the lowest optical mode at Γ is 85 cm⁻¹, moving the atoms mostly perpendicular to c, with 95% of its kinetic energy on Gd; and the lowest mode of the waves that double the cell, at q = (0, 1/2, 1), is 62 cm⁻¹, moving the atoms mostly perpendicular to c, with 88% of its kinetic energy on Gd and 12% on O.", "At 600 K its phonons are strongly damped. Heat then also shifts their frequencies, which is left out, and can change the value by a third or more.", "A separate calculation of its harmonic spectrum, by frozen waves, found no imaginary mode at its own wavevectors.", "The remaining notes are on the crystal's structure and ground state.", "The ground state's band edges weren't searched for again with spin–orbit coupling, so its gap with that may be too wide.", "Without a U, the gap in r²SCAN of a compound with moments on an open d shell can be several times too narrow."]}, "run_times": {"this_property": ["Drawing of randomly displaced supercells: 3 s on 4 vCPUs (AMD EPYC).", "r²SCAN single point, 42 runs (spin-polarised): from 52 s (114 atoms, 4 k-points) to 9.0 min (190 atoms, 9 k-points) on 16 vCPUs, summing to 1.8 h.", "PBEsol+U single point (38 atoms, 3×3×3 k-mesh, spin-polarised): 22 s on 4 vCPUs (AMD EPYC).", "PBEsol+U single point, 2 runs (38 atoms, spin-polarised): 18 s (80 k-points) and 25 s (96 k-points) on 16 vCPUs (AMD EPYC).", "PBEsol+U relaxation (38 atoms, 50 k-points, spin-polarised, 6 steps): 30 s on 16 vCPUs (AMD EPYC).", "PBEsol+U single point with band energies, 2 runs (38 atoms, 80 k-points, spin-polarised): 38 s (bands at 42 k-points) and 57 s (bands at 72 k-points) on 16 vCPUs (AMD EPYC).", "PBEsol+U DFPT permittivity and Born charges with their ground state (38 atoms, 80 k-points, 96-point k-mesh for the field's response in a reduced basis, spin-polarised): 27 min on 32 vCPUs (Intel Xeon).", "phono3py and FourPhonon, phonon Boltzmann transport with three-phonon scattering and randomly sampled four-phonon processes, after a fit of force constants to given forces (19 atoms, 375 three-phonon q-points): 3.1 min on 16 vCPUs (Intel Xeon).", "Together these used 44 vCPU-hours."]}}